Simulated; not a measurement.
{"formula": "CsPbScCl6", "space_group": "P312", "property": "spin–orbit splittings at the band edges", "method": {"name": "r²SCAN with spin–orbit coupling", "program": "dft", "known_error": "In our tests on 11 semiconductors with no atom heavier than tellurium, r²SCAN's split-off energies were typically 5% under the measured ones (in Carrier and Wei, arXiv:cond-mat/0403409), while its gaps are usually too narrow, and its spin splittings have had only one test against measurement (Sakano et al., arXiv:1205.3005)."}, "notes": ["The bands, and so the gap, were made self-consistent with spin–orbit coupling, with no atom moved.", "Coordinates of k are in the reciprocal axes of the conventional cell.", "The remaining notes are on the crystal's structure and ground state.", "The gap of a halide in r²SCAN+rVV10 is typically 25 to 35% too narrow, by our tests.", "With spin–orbit coupling a gap in r²SCAN+rVV10 is usually too narrow, so it needn't be nearer the real one than the gap without."], "structure": {"cell": {"a": 7.099, "c": 7.287}, "sites": [["Cs", "1a", 0, 0, 0], ["Pb", "1d", "1/3", "2/3", 0.5], ["Sc", "1f", "2/3", "1/3", 0.5], ["Cl", "6l", 0.3917, 0.0399, 0.7018]], "relaxed_in": "r²SCAN+rVV10", "starting_structure": "a calculated one from the Alexandria database"}, "values": {"r²SCAN_gap_without_the_coupling_eV": 4.0, "r²SCAN_gap_with_the_coupling_eV": 3.81, "valence_top_at": "near k = (0.33, 0.33, 0.42)", "conduction_bottom_at": "near k = (0.33, 0.33, 0.42)", "valence_spin_splitting_meV": 29, "conduction_spin_splitting_meV": 120}, "ground_state": {"method": "r²SCAN+rVV10", "program": "dft", "energy_above_hull_meV_per_atom": 65, "magnetic_order": "none"}, "notes_on_the_results": {"notes": ["Without the coupling, neither edge is a threefold level that lies clear of the other bands, so no split-off energy is given.", "Spins at the valence edge: the band's two branches lie 29 meV apart, with their spins along [0 0 1]. The edge is a valley away from the k-points at which time reversal makes them meet, so it has no linear coefficient. Of such points the band comes nearest to the edge at L, 57 meV lower, near which its branches part by 2αk, with α of 0.09 eV Å along [0 1 0], under 0.05 along [2 1 0], and next to nothing at right angles to both.", "Spins at the conduction edge: the band's two branches lie 117 meV apart, with their spins along [0 0 1]. The edge is a valley away from the k-points at which time reversal makes them meet, so it has no linear coefficient. Of such points the band comes nearest to the edge at A, 29 meV higher, near which its branches part by 2αk, with α of 0.09 eV Å across [0 0 1] and under 0.05 along it."]}, "run_times": {"this_property": ["r²SCAN single point, 2 runs (9 atoms): 13 s (4×4×4 k-mesh) and 19 s (150 k-points) on 4 vCPUs (Intel Xeon).", "r²SCAN single point with band energies, 3 runs (9 atoms, 4×4×4 k-mesh): from 18 s (bands at 15 k-points) to 27 s (bands at 35 k-points) on 4 vCPUs (Intel Xeon), summing to 66 s.", "r²SCAN+SOC single point with band energies (9 atoms, 4×4×4 k-mesh, with a search for the band edges over many further k-points): 40 s on 16 vCPUs (Intel Xeon).", "Together these used 17 vCPU-minutes."]}}